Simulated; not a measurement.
{"formula": "KNa2BS3", "space_group": "Pmmn", "property": "relaxed structure and formation energy", "method": {"name": "r²SCAN+rVV10", "program": "dft"}, "notes": ["A learned potential took the relaxation's first steps, and DFT finished it. No distortion of lower symmetry was looked for, except any that an order of spins or orbitals brings, so the crystal may be unstable against one.", "The hull is built from a list of measured and predicted phases of these elements, in the same method. Most of those were relaxed by a learned potential and then loosely by DFT, which in a few left the potential's cell as it was.", "A label such as S1 counts that element's sites, in the structure's order.", "Our list of phases has no other structure of this formula, so none was compared.", "The gap in r²SCAN+rVV10 is typically 20 to 30% too narrow, by our tests."], "values": {"formation_energy_eV_per_atom": -1.131, "energy_above_hull_meV_per_atom": 34, "cohesive_energy_eV_per_atom": 3.8, "band_gap_eV": 2.85, "gap_is_direct": false, "least_direct_gap_eV": 3.01, "density_g_per_cm3": 1.91, "volume_Å3_per_atom": 23.82, "magnetic_order": "none", "dimensions_of_bonding": 3, "is_polar": false, "nearest_neighbours_Å": {"B–S": 1.81, "Na–S": 2.75, "K–S": 3.3}, "neighbours": {"K": "6 S (2 at 3.30, 2 at 3.40 and 2 at 3.69 Å) and 2 Na at 3.61 Å", "Na": "5 S (3 at 2.75 and 2 at 2.84 Å) [NaS₅ square pyramid]", "B": "3 S (1 at 1.81 and 2 at 1.83 Å)", "S1": "1 B at 1.81 Å, 2 Na at 2.75 Å and 4 K (2 at 3.40 and 2 at 3.69 Å)", "S2": "1 B at 1.83 Å, 4 Na (2 at 2.75 and 2 at 2.84 Å) and 1 K at 3.30 Å"}, "shortest_distances_of_other_pairs_Å": {"Na–B": 3.14, "Na–Na": 3.15, "K–B": 3.78}, "lowest_mixture_of_other_formulas": [{"formula": "Na3BS3", "space_group": "C2/c", "share_of_atoms": 0.667, "formation_energy_eV_per_atom": -1.129, "structure_is_from": "the Materials Project"}, {"formula": "K3BS3", "space_group": "P2_1/c", "share_of_atoms": 0.333, "formation_energy_eV_per_atom": -1.236, "structure_is_from": "the Materials Project"}], "energy_above_that_mixture_meV_per_atom": 34}, "structure": {"origin_choice": 2, "cell": {"a": 6.79, "b": 7.239, "c": 6.785}, "sites": [["K", "2a", 0.25, 0.25, 0.0513], ["Na", "4e", 0.25, 0.5324, 0.6134], ["B", "2b", 0.25, 0.75, 0.2135], ["S", "2b", 0.25, 0.75, 0.9461], ["S", "4f", 0.5194, 0.25, 0.6467]], "relaxed_in": "r²SCAN+rVV10", "before_relaxation": {"source": "a calculated one, made by putting other elements into a structure from the Materials Project or the Crystallography Open Database and relaxing it with the learned potential PET-OMat", "space_group": "Pmmn", "origin_choice": 2, "cell": {"a": 6.826, "b": 7.481, "c": 6.904}, "sites": [["K", "2a", 0.25, 0.25, 0.0398], ["Na", "4e", 0.25, 0.5337, 0.6157], ["B", "2b", 0.25, 0.75, 0.214], ["S", "2b", 0.25, 0.75, 0.9499], ["S", "4f", 0.5209, 0.25, 0.6465]]}}, "notes_on_the_results": {"notes": ["Through its 5 S, Na shares a face with 1 Na, edges with 3 Na and 1 B, and corners with 4 Na (Na–S–Na 137°) and 3 B. Through its 3 S, B shares edges with 2 Na, and corners with 6 Na. That count leaves out K.", "The formation energy is relative to bcc K, bcc Na, α-rhombohedral B and orthorhombic S₈.", "No moments survive from a start with parallel spins.", "The band gap is indirect, from the zone-boundary point k = (0, 0, 0.5) to a point near k = (0, 0.23, 0). The least direct gap lies at the zone-boundary point k = (0, 0, 0.5). Here k is in the reciprocal axes of the conventional cell."], "on_the_method": {"known_error": "On compounds with a large volume per atom in our tests, it missed measured formation enthalpies by 0.06 eV per atom and volumes by 1.7% on average. Its competing phases and elements may have used any of our builds. Put on one zero, their energies agreed within 0.13 meV per atom in nine of ten, but about one magnetic run in fifty ended in another state."}}, "run_times": {"relaxation_and_ground_state": ["The learned potential PET-MAD, first guess at the structure, which DFT may not use (14 atoms): 15 s on 4 vCPUs (AMD EPYC).", "r²SCAN+rVV10 single point, 2 runs (14 atoms): 20 s (108 k-points) and 26 s (36 k-points, spin-polarised) on 4 vCPUs (Intel Xeon).", "r²SCAN+rVV10 relaxation (14 atoms, 36 k-points, 6 steps): 17 s on 16 vCPUs (Intel Xeon).", "r²SCAN+rVV10 single point with band energies, 2 runs (14 atoms, 36 k-points): 10 s (bands at 29 k-points) and 12 s (bands at 68 k-points) on 16 vCPUs (Intel Xeon).", "r²SCAN+rVV10 single point with band energies, 2 runs (14 atoms, 36 k-points): 10 s (bands at 6 k-points) and 12 s (bands at 14 k-points) on 4 vCPUs (Intel Xeon).", "Together these used 16 vCPU-minutes."]}}